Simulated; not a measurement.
{"fragment": "AlH2(acac)", "formula": "AlC5H9O2", "abbreviations": {"acac": "acetylacetonate, C5H7O2"}, "face": "θ-CuAl₂(001)", "about": "Part of a network of reactions for the thermal atomic layer deposition of CuAl2 on itself. The slab was cut from the crystal at rev-vdW-DF2's lattice (a = 6.044, c = 4.870 Å), and is 7.1 Å thick, with its lowest 55% of atoms held and Al outermost. In rev-vdW-DF2 it had the lowest surface energy of 29 endings of 9 low-index faces that aren't polar, each in its smallest cell, at chemical potentials midway between those of the film's equilibria with its two neighbouring solids. In rev-vdW-DF2's tests of this slab with Cl, CO and an adatom, a finer k-mesh than the energies' moved an energy of adsorption by up to 0.07 eV (5.8%), a wider cell (where the site was the same) by 0.02 eV (1.8%), and more held layers by 0.10 eV (8.0%), where the percentages are of those energies' mean size. The film is taken to be this form of the crystal, though it may grow in another, or be amorphous.", "method": "Plane-wave PAW DFT. rev-vdW-DF2 made the structures and vibrations, from starts that learned potentials proposed, and r²SCAN+rVV10, optB88-vdW and RPBE are single points on those structures. optB88-vdW is close kin to rev-vdW-DF2, so their agreement shows little, and RPBE has no dispersion, so it binds large fragments too weakly. A star marks what is adsorbed. Each fragment is alone in its cell on a clean face, where a film that grows is crowded and rough. Energies are electronic, with no zero-point energy unless they say so. The slab is Al64Cu24, with its lowest 48 atoms held, in a cell of 1.46 nm² by 25 Å, with a dipole correction. Its k-mesh is 3×3 for structures and 3×3 for energies, which are extrapolated from a Gaussian smearing of 0.2 eV. Each energy had a search for lower electronic states. rev-vdW-DF2's also tested for a magnet, and the other methods have spin only where it found one. Free molecules and solids were relaxed in rev-vdW-DF2 too, in cells and meshes of their own, and each method has one cutoff for them and the slab. Atoms count as bonded within 1.22 times the sum of their covalent radii plus 0.1 Å, and hollows of different stacking aren't told apart. Wavenumbers are with the slab held still, so by the reduced mass the stretch of a bond to one of its atoms is too low, by up to about half where that atom is much the lighter.", "search": "The learned potential PET-MAD relaxed 64 starts, which were made by docking it at random sites. It then tried 32 changes to the lowest. Another learned potential relaxed 96 more starts. DFT relaxed 5 of the proposed structures.", "known_errors": ["Against 9 binding energies of H, O and small molecules on Ru, Rh and Ir, derived from measurements, the mean absolute error was 0.33 eV (29% of the mean size) in rev-vdW-DF2, 0.49 (43%) in r²SCAN+rVV10, 0.33 (29%) in optB88-vdW and 0.29 (25%) in RPBE. In rev-vdW-DF2, all of them were too strong. RPBE's error is mostly that of NH₃ and two alkanes, which it binds too weakly or not at all. In rev-vdW-DF2, 7 differences between them of over 0.2 eV (0.61 on average) were 25% off, and 100% had the right sign. So rev-vdW-DF2 missed our pass mark (0.2 eV and 25%, with differences under 50% off and 85% right in sign). Trends between faces are barely tested. No measured case had a halogen, a precursor or a large ligand, or was on Mo or a compound.", "In all 26 whole reactions that were checked against tabulated enthalpies (of metal halides, carbonyls and RuO₄), all four methods put the way from the gaseous precursor to the film too far uphill, by a mean 1.6 to 1.9 eV a molecule (47% to 57% of the mean size). Their spread doesn't show this error, and how it's shared among the steps is unknown.", "A random 75 early fragments were searched again, about three times as hard and from another seed. In rev-vdW-DF2 that found a state over 0.1 eV lower (3% of a mean formation energy) in 6 of them, by at most 0.8 eV. The larger ones among them had had about 50 to 65 starts on PET-MAD, where later ones have 112."], "first_starts_that_became_something_else_on_PET-MAD": {"AlH(acac)* + H*": 7}, "adsorption_energy_eV": {"reaction": "AlH2(acac)(g) → AlH2(acac)*", "rev-vdW-DF2": -2.23, "r²SCAN+rVV10": -2.51, "optB88-vdW": -2.42, "RPBE": -0.73, "range": "1.78 eV, 90% of their mean size (0.28 eV without RPBE)", "signs": "agree"}, "formation_energy_eV": {"reaction": "Al(solid) + 5 CH4(g) + 2 H2O(g) → AlH2(acac)* + 7.5 H2(g)", "rev-vdW-DF2": 2.0, "r²SCAN+rVV10": 2.41, "optB88-vdW": 1.47, "RPBE": 4.45, "range": "2.98 eV, 115% of their mean size (0.94 eV without RPBE)", "signs": "agree"}, "desorption": {"about": "Whole, by detailed balance with an ideal gas, assuming that every collision sticks with no barrier, on 15 sites a nm². It may react sooner. The adsorbate's atoms vibrate harmonically on a rigid slab, with imaginary modes and those under 50 cm⁻¹ raised to that, which understates the entropy of what is loosely bound.", "°C": [200, 300, 400], "rev-vdW-DF2_zero_point_change_on_adsorbing_eV": 0.0, "free_energy_of_adsorption_at_10_Pa_eV": {"rev-vdW-DF2": [-0.69, -0.37, -0.05], "r²SCAN+rVV10": [-0.97, -0.65, -0.33], "optB88-vdW": [-0.88, -0.56, -0.24]}, "log10_rate_constant_per_s": {"rev-vdW-DF2": [-3.5, 0.6, 3.4], "r²SCAN+rVV10": [-6.5, -1.9, 1.3], "optB88-vdW": [-5.5, -1.1, 2.0], "range": [3.0, 2.5, 2.1]}, "unbound_at_this_structure_or_too_weakly_bound_for_a_rate_in": ["RPBE"]}, "in_rev-vdW-DF2": {"bonded": "O to 1 Al (×2); C to 1 Al; H to 1 Al", "bonds_to_the_slab_Å": {"O7–Al(s)": [1.9], "C10–Al(s)": [2.11], "O15–Al(s)": [1.87], "H16–Al(s)": [1.82]}, "own_bonds_Å": {"C2–C6": 1.48, "Al1–O7": 1.84, "C6–O7": 1.43, "C6–C8": 1.34, "C8–C10": 1.48, "C10–C11": 1.52, "Al1–O15": 1.82, "C10–O15": 1.53, "Al1–H16": 1.65, "Al1–H17": 1.58}, "bader_charge_e": -1.82, "bader_charges_e": {"Al1": 2.35, "C2": 0.04, "C6": 0.33, "O7": -1.45, "C8": -0.06, "C10": -0.17, "C11": 0.03, "O15": -1.44}, "work_function_eV": {"clean": 4.06, "with_it": 3.66}, "largest_move_of_a_slab_atom_Å": 0.8, "wavenumbers_cm-1": "75 84 110 128 178 197 219 230 233 238 260 305 350 375 411 441 492 523 557 587 608 623 670 734 827 832 874 911 984 1007 1020 1057 1129 1168 1269 1348 1363 1406 1417 1427 1430 1647 1730 1920 2907 2909 2958 2972 2998 3033 3068", "poses_and_their_eV_above_it_on_the_structures_mesh": [["O to 1 Al (×2); C to 1 Al; H to 1 Al", 0.0], ["Al to 1 Al; C to 1 Al (×2); O to 1 Al; H to 1 Al", 0.16], ["Al to 4 Al and 1 Cu; C to 1 Al; O to 1 Al (×2); H to 1 Al (×2)", 0.22], ["Al to 1 Al; C to 1 Al; O to 1 Al (×2)", 0.24], ["Al to 4 Al and 1 Cu; C to 1 Al (×2); O to 1 Al; H to 1 Al (×2)", 0.38]], "structure_Å": "Al1 0.00 0.00 2.68; C2 -0.66 3.56 3.67; H3 -0.02 4.25 4.22; H4 -1.32 3.04 4.39; H5 -1.32 4.13 3.00; C6 0.14 2.58 2.90; O7 -0.64 1.65 2.16; C8 1.48 2.43 2.90; H9 2.05 3.13 3.51; C10 2.32 1.49 2.12; C11 3.57 1.09 2.88; H12 4.21 0.43 2.28; H13 4.16 1.98 3.14; H14 3.31 0.56 3.82; O15 1.58 0.19 1.79; H16 -0.88 -1.12 1.84; H17 0.00 -0.24 4.23; Al(s) -0.77 2.01 0.29; Al(s) 2.70 2.48 0.29; Al(s) 1.94 -0.55 0.11; Al(s) -1.34 -1.43 0.11"}, "notes_on_the_results": {"doubts": ["It moves an atom of the slab by 0.8 Å, so it doesn't simply lie on the face as that was cut."]}, "run_times": ["a search for a fragment's poses with the learned potential PET-MAD (105 atoms): 441 s on 16 vCPUs (AMD EPYC).", "relaxations with a learned potential, and not DFT (105 atoms): 13 s on one shared H100.", "rev-vdW-DF2 relaxation of a slab, 6 runs (88 to 105 atoms): 45 to 310 s each on 16 vCPUs (AMD EPYC).", "rev-vdW-DF2 single point on a slab, with a search for lower electronic states, 3 runs (88 to 105 atoms): 29 to 344 s each on 16 vCPUs (AMD EPYC).", "r²SCAN+rVV10 single point on a slab, with a search for lower electronic states, 2 runs (88 to 105 atoms): 112 to 184 s each on 16 vCPUs (AMD EPYC).", "optB88-vdW single point on a slab, with a search for lower electronic states, 2 runs (88 to 105 atoms): 32 to 60 s each on 16 vCPUs (AMD EPYC).", "RPBE single point on a slab, with a search for lower electronic states, 2 runs (88 to 105 atoms): 34 to 41 s each on 16 vCPUs (AMD EPYC).", "rev-vdW-DF2 force constants of an adsorbate by finite differences in the DFT code, 3 runs (105 atoms): 942 to 1,198 s each on 16 vCPUs (AMD EPYC)."]}